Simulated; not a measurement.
{"series": "HfO2, in a cell of 32 formula units, as a (111) film", "what_changes": "the strain", "about": "These values are gathered from the members' own records, and the series may have further members that aren't given here. A pair of members is compared in the methods that have both. The methods disagree on it if two put it in opposite orders, each by more than any stated margin, and it's otherwise too close to tell if one is within that margin. Signs are counted likewise. A percentage is null where the mean size is within the margin. Agreement between methods doesn't show that they're right.", "quantities": [{"quantity": "the monoclinic (P2₁/c) phase's energy over that of the polar phase in the film's named orientation, in meV per formula unit"}, {"quantity": "the tetragonal (P4₂/nmc) phase's energy over that of the polar phase in the film's named orientation, in meV per formula unit"}, {"quantity": "the best-oriented polar phase's energy over that of the polar phase in the film's named orientation, in meV per formula unit"}, {"quantity": "the polar phase's gap, in eV", "methods_and_checks": ["DFT, from structures that the learned potential PET-MAD proposed. Each semilocal functional has its own relaxations, and any other method is a single point on those of r²SCAN+rVV10. A film is a bulk cell, strained from its own composition's stress-free polar phase. The gap counts a defect's level. The nearest checks against measurements follow. The HSE06 gap, against a film of Hf0.5Zr0.5O2: 6% too high on 1 value (mark 10%). This met our marks."], "agreement": {"margin": 0.03, "all methods": {"on_each_pair's_order": {"agree": 4, "disagree": 0, "too_close_to_tell": 17}}, "r²SCAN against r²SCAN+rVV10": {"on_each_pair's_order": {"agree": 4, "disagree": 0, "too_close_to_tell": 17}, "mean_difference": 0.0129, "mean_absolute_difference_as_percent_of_the_mean_size": 0.3}, "PBEsol against r²SCAN+rVV10": {"on_each_pair's_order": {"agree": 10, "disagree": 0, "too_close_to_tell": 11}, "mean_difference": -0.594, "mean_absolute_difference_as_percent_of_the_mean_size": 12.0}, "LDA against r²SCAN+rVV10": {"on_each_pair's_order": {"agree": 11, "disagree": 0, "too_close_to_tell": 10}, "mean_difference": -0.62, "mean_absolute_difference_as_percent_of_the_mean_size": 12.5}}}, {"quantity": "the barrier to uniform reversal by the tetragonal structure, in meV per formula unit"}, {"quantity": "the barrier to uniform reversal across the cation planes, in meV per formula unit"}, {"quantity": "the barrier on the lowest free path found, in meV per formula unit"}, {"quantity": "the polarisation that reverses by the tetragonal structure, in μC/cm²", "methods_and_checks": ["DFT, from structures that the learned potential PET-MAD proposed. Each semilocal functional has its own relaxations, and any other method is a single point on those of r²SCAN+rVV10. A film is a bulk cell, strained from its own composition's stress-free polar phase. The nearest checks against measurements follow, for r²SCAN+rVV10. The polarisation by the tetragonal route, against spontaneous ones inferred from Y-doped HfO2 films: 12% off on 3 values (mark 20%). This met our marks. That polarisation, against √3 times the remanent one of (111) HfO2 films with Ce, Y or Zr: 2.1 times as large on 5 values (mark 20%); the changes are 46% off; 2 of 2 go the right way. This missed our marks. A remanent value counts only the part of a film that is polar and switches."], "agreement": {"margin": 0.3, "all methods": {"on_each_pair's_order": {"agree": 21, "disagree": 0}}, "r²SCAN against r²SCAN+rVV10": {"on_each_pair's_order": {"agree": 21, "disagree": 0}, "mean_difference": -2.14, "mean_absolute_difference_as_percent_of_the_mean_size": 4.0}, "PBEsol against r²SCAN+rVV10": {"on_each_pair's_order": {"agree": 21, "disagree": 0}, "mean_difference": 0.443, "mean_absolute_difference_as_percent_of_the_mean_size": 0.8}, "LDA against r²SCAN+rVV10": {"on_each_pair's_order": {"agree": 21, "disagree": 0}, "mean_difference": 3.06, "mean_absolute_difference_as_percent_of_the_mean_size": 5.7}}}, {"quantity": "the polarisation that reverses across the cation planes, in μC/cm²", "methods_and_checks": ["DFT, from structures that the learned potential PET-MAD proposed. Each semilocal functional has its own relaxations, and any other method is a single point on those of r²SCAN+rVV10. A film is a bulk cell, strained from its own composition's stress-free polar phase. The nearest checks against measurements follow, for r²SCAN+rVV10. The polarisation by the tetragonal route, against spontaneous ones inferred from Y-doped HfO2 films: 12% off on 3 values (mark 20%). This met our marks. That polarisation, against √3 times the remanent one of (111) HfO2 films with Ce, Y or Zr: 2.1 times as large on 5 values (mark 20%); the changes are 46% off; 2 of 2 go the right way. This missed our marks. A remanent value counts only the part of a film that is polar and switches."], "agreement": {"margin": 0.3, "all methods": {"on_each_pair's_order": {"agree": 21, "disagree": 0}}, "r²SCAN against r²SCAN+rVV10": {"on_each_pair's_order": {"agree": 21, "disagree": 0}, "mean_difference": 1.47, "mean_absolute_difference_as_percent_of_the_mean_size": 2.1}, "PBEsol against r²SCAN+rVV10": {"on_each_pair's_order": {"agree": 21, "disagree": 0}, "mean_difference": -0.357, "mean_absolute_difference_as_percent_of_the_mean_size": 0.5}, "LDA against r²SCAN+rVV10": {"on_each_pair's_order": {"agree": 21, "disagree": 0}, "mean_difference": -0.9, "mean_absolute_difference_as_percent_of_the_mean_size": 1.3}}}]}